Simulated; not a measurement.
{"formula": "Sn2H3CPO3Cl2", "space_group": "P-1", "property": "effective masses", "method": {"name": "r²SCAN+rVV10 without spin–orbit coupling or phonons, as the bare bands' conductivity masses, averaged over each edge's carriers at 300 K", "program": "The DFT code and BoltzTraP2 26.3.1", "known_error": "In our tests against HSE06 with spin–orbit coupling, r²SCAN's mean masses were 8% off for the electrons of 12 semiconductors and 13% off for the holes of nine, which were mostly too light."}, "notes": ["A carrier's mass is the harmonic mean over directions.", "The distance to the next band is the least at one k-point, among the states within 0.1 eV of the edge.", "Spin–orbit coupling on its heavy atoms can change the masses markedly.", "Coordinates of k are in the reciprocal axes of the conventional cell.", "The remaining notes are on the crystal's structure and ground state.", "The gap in r²SCAN+rVV10 is typically 20 to 30% too narrow, by our tests."], "values": {"electron_mass_mₑ": 1.2, "electron_masses_by_direction_mₑ": {"along b": 0.46, "at 2° from the normal to the bc plane": 4.8, "at 3° from the normal to the ab plane": 27}, "electron_density_of_states_mass_mₑ": 2.4, "effective_density_of_conduction_states_at_300_K_per_cm3": 9.4e+19, "conduction_bottom_at": "zone-boundary point k = (0.5, 0.5, 0)", "distance_to_the_next_conduction_band_eV": 0.28, "hole_mass_mₑ": 2.2, "hole_masses_by_direction_mₑ": {"at 10° from the normal to the ac plane": 1.0, "at 12° from [10−1]": 4.0, "at 29° from a": 7.3}, "hole_density_of_states_mass_mₑ": 2.4, "effective_density_of_valence_states_at_300_K_per_cm3": 9.3e+19, "valence_top_at": "zone-boundary point k = (0, 0.5, 0)", "distance_to_the_next_valence_band_eV": 0.2}, "structure": {"cell": {"a": 4.698, "b": 6.06, "c": 13.56, "alpha": 80.92, "beta": 88.99, "gamma": 89.78}, "sites": [["Sn", "2i", 0.1853, 0.4382, 0.3664], ["Sn", "2i", 0.2114, 0.7573, 0.0688], ["H", "2i", 0.0296, 0.9669, 0.7137], ["H", "2i", 0.3541, -0.0123, 0.6431], ["H", "2i", 0.3454, 0.8453, 0.7696], ["C", "2i", 0.2602, 0.9843, 0.7174], ["P", "2i", 0.3293, 0.2406, 0.7602], ["O", "2i", 0.2052, 0.2334, 0.866], ["O", "2i", 0.2201, 0.436, 0.685], ["O", "2i", 0.3428, 0.7265, 0.2318], ["Cl", "2i", 0.2094, 0.333, 0.1029], ["Cl", "2i", 0.2203, 0.749, 0.4703]], "relaxed_in": "r²SCAN+rVV10", "starting_structure": "a measured one from the Crystallography Open Database"}, "ground_state": {"method": "r²SCAN+rVV10", "program": "dft", "energy_above_hull_meV_per_atom": 0, "magnetic_order": "none"}, "run_times": {"this_property": ["r²SCAN+rVV10 single point with band energies, 5 runs (24 atoms, 32 k-points): from 15 s (bands at 82 k-points) to 33 s (bands at 320 k-points) on 16 vCPUs (AMD EPYC), summing to 2.2 min.", "BoltzTraP2, band interpolation and Boltzmann transport (24 atoms, 7 bands, 595 irreducible k-points): 7 s on 4 vCPUs (Intel Xeon).", "Together these used 36 vCPU-minutes."]}}